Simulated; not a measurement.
{"formula": "CoFeBr6", "space_group": "C2/m", "property": "relaxed structure and formation energy", "method": {"name": "r²SCAN+U+rVV10 (U = 2.3 eV on Co and 2.5 eV on Fe)", "program": "dft", "known_error": "On oxides and halides with a U in our tests, it missed measured formation enthalpies by 0.03 eV per atom and volumes by 2% on average. Its competing phases and elements may have used any of our builds. Put on one zero, their energies agreed within 0.13 meV per atom in nine of ten, but about one magnetic run in fifty ended in another state."}, "notes": ["The hull is built from a list of measured and predicted phases of these elements, in the same method. Most of those were relaxed by a learned potential and then loosely by DFT, which in a few left the potential's cell as it was.", "The energies of the metals with a U, and of O₂, F₂ and Cl₂, each have a shift that is fitted to measured formation enthalpies.", "A label such as Br1 counts that element's sites, in the structure's order.", "The formation energy is relative to Co's fitted energy, Fe's fitted energy and solid Br₂.", "Our list of phases has no other structure of this formula, so none was compared.", "Its gap is called direct or indirect in the zone of the magnetic cell, which is twice as large as the crystal's primitive cell and folds its bands.", "In our tests on five chlorides and bromides, the gap in r²SCAN with a U was up to 1.5 eV too narrow.", "r²SCAN+U+rVV10 can choose the wrong magnetic order, or give one to a crystal that really has none."], "caution": "Some of these results are doubtful; see the notes after them.", "values": {"formation_energy_eV_per_atom": -0.45, "energy_above_hull_meV_per_atom": 133, "band_gap_eV": 0.45, "gap_is_direct": false, "least_direct_gap_eV": 0.7, "density_g_per_cm3": 4.42, "volume_Å3_per_atom": 27.92, "magnetic_order": "antiferromagnetic", "kind_of_order_is_decided_in_this_method": true, "net_moment_μB_per_formula_unit": 0.0, "dimensions_of_bonding": 1, "is_polar": false, "nearest_neighbours_Å": {"Co–Br": 2.53, "Fe–Br": 2.55}, "neighbours": {"Co": "6 Br (2 at 2.53 and 4 at 2.54 Å) [CoBr₆ octahedron]", "Fe": "6 Br at 2.55 Å [FeBr₆ octahedron, angles 86 to 94°]", "Br1": "1 Co at 2.53 Å and 1 Fe at 2.55 Å (Co–Br–Fe 75°)", "Br2": "1 Co at 2.54 Å and 1 Fe at 2.55 Å (Co–Br–Fe 75°)"}, "shortest_distances_of_other_pairs_Å": {"Co–Fe": 3.09}, "lowest_mixture_of_other_formulas": [{"formula": "FeBr3", "space_group": "R-3", "share_of_atoms": 0.5, "formation_energy_eV_per_atom": -0.658, "structure_is_from": "the Materials Project"}, {"formula": "CoBr2", "space_group": "P-3m1", "share_of_atoms": 0.375, "formation_energy_eV_per_atom": -0.679, "structure_is_from": "the Materials Project"}, {"formula": "Br2", "share_of_atoms": 0.125}], "energy_above_that_mixture_meV_per_atom": 133}, "structure": {"cell": {"a": 6.475, "b": 11.154, "c": 6.185, "beta": 89.5}, "sites": [["Co", "2a", 0, 0, 0], ["Fe", "2c", 0, 0, 0.5], ["Br", "4i", 0.3106, 0, 0.2444], ["Br", "8j", 0.156, 0.1566, 0.75]], "relaxed_in": "r²SCAN+U+rVV10 (U = 2.3 eV on Co and 2.5 eV on Fe)", "before_relaxation": {"source": "a calculated one from the Alexandria database", "space_group": "C2/m", "cell": {"a": 6.988, "b": 12.238, "c": 6.074, "beta": 90.41}, "sites": [["Co", "2a", 0, 0, 0], ["Fe", "2c", 0, 0, 0.5], ["Br", "4i", 0.2804, 0, 0.236], ["Br", "8j", 0.1401, 0.1387, 0.7674]]}}, "notes_on_the_results": {"notes": ["DFT reaches this structure both by itself and after a learned potential has taken the relaxation's first steps. No distortion of lower symmetry was looked for, except any that an order of spins or orbitals brings, so the crystal may be unstable against one.", "The crystal's structure is within 0.1 Å of space group P-31m.", "Through its 6 Br, Co shares faces with 2 Fe. Through its 6 Br, Fe shares faces with 2 Co.", "The strongest bonds, judged by their lengths, form chains, and the shortest contact between those is Br–Br at 3.84 Å.", "Occupations of the d shells' natural orbitals, out of 1 for each spin, with U = 2.3 eV on Co and 2.5 eV on Fe: Co, majority 1.00 × 5 and minority 0.99, 0.54, 0.51, 0.08, 0.07; Fe, majority 1.00 × 5 and minority 0.40, 0.39, 0.07 × 3.", "The electrons with a U may settle in several states, and this is the lowest that a search found in this cell."]}, "run_times": {"relaxation_and_ground_state": ["The learned potential PET-OMat, first guess at the structure, which DFT may not use (8 atoms): 8 s on 4 vCPUs (Intel Xeon).", "r²SCAN+U+rVV10 single point, 11 runs (spin-polarised): from 11 s (8 atoms, 60 k-points, light settings) to 23 s (16 atoms, 12 k-points, light settings) on 4 vCPUs (Intel Xeon), summing to 2.9 min.", "r²SCAN+U+rVV10 single point, 12 runs (spin-polarised): from 6 s (8 atoms, 96 k-points, light settings) to 25 s (32 atoms, 16 k-points, light settings) on 16 vCPUs (Intel Xeon), summing to 2.4 min.", "r²SCAN+U+rVV10 search for the lowest filling of the orbitals, 3 runs (spin-polarised, light settings): from 49 s (16 atoms, 6 k-points) to 3.3 min (8 atoms, 12 k-points) on 4 vCPUs (Intel Xeon), summing to 6.5 min.", "r²SCAN+U+rVV10 relaxation, 7 runs (spin-polarised): from 6 s (8 atoms, 45 k-points, 2 steps) to 30 s (16 atoms, 48 k-points, 6 steps) on 16 vCPUs (Intel Xeon), summing to 2.0 min.", "r²SCAN+U+rVV10 single point, 2 runs (8 atoms): 29 s (60 k-points, light settings) and 2.3 min (45 k-points, spin-polarised) on 4 vCPUs (Intel Xeon).", "r²SCAN+U+rVV10 single point with band energies, 3 runs (16 atoms, 90 k-points, spin-polarised): from 26 s (bands at 27 k-points) to 67 s (bands at 72 k-points) on 16 vCPUs (Intel Xeon), summing to 2.5 min.", "Together these used 2.7 vCPU-hours."]}}